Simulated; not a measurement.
{"title": "Selective deposition: TiCl₄ [titanium tetrachloride] on a layer of the inhibitor SiMe₂(NMe₂)₂ [bis(dimethylamino)dimethylsilane] on amorphous TiO₂ with 4.1 OH per nm²", "layer": {"each_molecule_binds_by": "SiMe₂(NMe₂)₂ + H* → SiC₄H₁₂N* + C₂H₇N", "molecules_in_the_full_cell": 3, "molecules_per_nm2": 2.0, "note": "The layer is taken as given here, whether or not it would form and last at a process's temperature."}, "notation": "A star marks what is bound to the surface, and an inhibitor's group is written as its formula in square brackets.", "series": [{"series": "Selective deposition: TiCl₄ [titanium tetrachloride] on a layer of SiMe₂(NMe₂)₂ [bis(dimethylamino)dimethylsilane] on each surface", "what_changes": "the surface"}, {"series": "Selective deposition: each precursor on a layer of SiMe₂(NMe₂)₂ [bis(dimethylamino)dimethylsilane] on amorphous TiO₂ with 4.1 OH per nm²", "what_changes": "the precursor"}, {"series": "Selective deposition: TiCl₄ [titanium tetrachloride] on a layer of each inhibitor on amorphous TiO₂ with 4.1 OH per nm²", "what_changes": "the inhibitor"}], "method": {"slab": "The slab is a free film of fixed area, which a learned potential quenched from the melt and r²SCAN+rVV10 relaxed. Its lower part is held, and its back is bare. r²SCAN+rVV10 chose the places of three split water molecules on top, and found none of the potential's annealed forms lower. Learned potentials proposed the layer's packing. For this record DFT relaxed all but the 47 held atoms of the slab's 168 (Ti₃₆Si₃C₁₂H₃₉N₃O₇₅), in a periodic cell of 13.00 by 13.00 Å at 120° (1.46 nm²) that is 30 Å high. Those atoms and that height are the full layer's.", "dft": "Plane-wave PAW DFT, with a cutoff of 540 eV (around which the plane waves fade out), the Γ point alone, Gaussian smearing of 0.01 eV and a dipole correction. Each gas is one molecule in a box, at the same cutoff. Structures were converged on r²SCAN+rVV10's own forces, to 0.05 eV/Å, or at worst 0.1, unless a doubt says otherwise, by our optimiser, in which a learned potential only chooses the next point. Each energy is then a single point with a search for lower electronic states, magnetic ones included. The values in HSE06-D3(BJ), optB88-vdW and rev-vdW-DF2 are such single points on r²SCAN+rVV10's structures, and not those methods' own minima or saddles.", "search": "The structures were proposed by the potential PET-MAD (PET-MAD-S 1.6, learned from r²SCAN without spin), with D3(BJ) added. For binding, the whole precursor was dropped on the layer from up to 32 starts, and the lowest were briefly annealed with the layer. A reaction's own start counts as bound too, unless the potential's way in to it has a hump that would hinder it. A lower start behind such a hump is noted, or listed as a reaction if it binds by over 1.8 eV. Each search's energies count from the lowest, in DFT, of a few forms of the layer alone, among them any lower one that it had itself made. These reactions were searched, unless a note says otherwise: the sort that is fastest on the clean face and up to two others, at the roomiest places that the layer leaves, and the likeliest of a few sorts of attack on the inhibitor. For each, the precursor was lowered into the layer from up to 32 starts, held with its bonds half made, and annealed. The lowest structures were climbed to saddles, or scanned along those bonds. Where the top was low, the precursor was also drawn back out by stages, to look for a higher point on its way in. DFT then converged the best path's top and its products, but didn't follow the path between them. A saddle has a negative curvature in DFT along the reacting bonds, and may have soft unstable motions besides. Where none was reached, the top is a structure that springs held, without the springs' energy, which can lie above or below the true saddle. Where the way in has a top too, the values are for the one whose free energy at 500 K is estimated to be higher, and each rate takes whichever is higher by its own method and temperature. A second learned potential also annealed some of the best structures, and its structure is used where DFT found that clearly lower. A lower pose or path, or another reaction altogether, may exist.", "states": "All of these are r²SCAN+rVV10's, unless a key names another method. An atom's number is its place in the cell, and a bonded neighbour is any atom within about 1.3 times the sum of the covalent radii, which at a saddle can be a mere contact. Energies count from the surface before the step, with any arriving gas far away. A slab's gap and edges are those of the whole thin slab at its k-points, surface states and underside included, so they aren't the material's own. The dipole is the whole cell's, and is positive where its positive end is on top. The room above a site is the mean distance to the inhibitors' nearest heavy atom from points 1.5, 3 and 4.5 Å above it, each counted up to 6 Å. Positions are those of the precursor and the atoms that hold it, with the vacuum along +z.", "rates": "Rates are by transition-state theory, from each named method's energies on r²SCAN+rVV10's structures, with a value for each temperature. The spread is the range of the methods' logarithms. rev-vdW-DF2 and optB88-vdW are close kin, so their agreement shows little. Gases are ideal, with their translation, rigid rotation, symmetry number and spin. Calculated vibrations are r²SCAN+rVV10's harmonic ones, of the whole molecule and of the surface's light atoms that it engages. A small imaginary one counts as real, and any under 50 cm⁻¹ is raised to that. Vibrations from the clean face are r²SCAN+rVV10's harmonic ones for the same sort of state without the inhibitor, so they leave out any entropy that crowding takes. Estimated vibrations come from a rule of ours, which turns a gas's rigid motions into soft vibrations and is fitted to calculated ones, so their prefactors are only typical ones. On 919 calculated states, most of them outside that fit, it misses the free energy's thermal part by 12% on average (about 13-fold in a rate at 280 °C), and by far more with bulky ligands, so it's shifted to match a like calculated state where there is one. Every site is taken to cover 0.2 nm², to match the calculated one, to ignore its neighbours and to trap each molecule that strikes it while it's empty. Desorption follows from that by detailed balance. “At once” marks a constant over kT/h, about 10¹³ s⁻¹, where this theory fails and no spread is given. A reaction's rate is how fast an unreacted site is converted for good, if that were its only reaction. A product can fall back until its by-product leaves, or until a further step uses it up, which is assumed to take a second. Only the time that a site spends unreacted is counted, so a rate can exceed that step's. The rate includes the wait for a molecule, so it can't exceed the collisions, and methods that all reach that limit may still differ on the barrier. Tunnelling, other conformers and a weakly bound molecule's free gliding are left out, so the spread isn't the whole error. These are single steps on an ideal face, and not rates of growth."}, "known_errors": ["This method's transition states missed our check against measurements: r²SCAN+rVV10 put 18 of 19, mostly of small molecules on silicon and metals, lower against the gas than experiments do, and was off by 0.38 eV on average (76% of their mean size, or 3.7 decades in a rate at 250 °C), and rev-vdW-DF2 by 0.30 eV (59%). A second check judged r²SCAN+rVV10's mean errors by pass marks that we fixed beforehand. Its measurements are mostly of small molecules, and its desorptions mostly of weakly bound ones, near 200 K. The 55 free-energy barriers to desorption from metals were 22% off, mostly too high, which passes, but is no better than guessing one value for all (rev-vdW-DF2 was 30% off, mostly too low, and misses). Without Au and Ag r²SCAN+rVV10's error is 32%, which would miss. The 31 on bare oxides and graphite were 18% off, which passes (rev-vdW-DF2 was 29% off, and misses). The 20 prefactors of desorption were 1.5 decades off, mostly too high, which only just passes, but is no better than guessing one value for all. The 16 free-energy barriers to a first reaction on metals were 26% off, mostly too low, which misses (rev-vdW-DF2 was 26% off, mostly too low, and misses). The 14 free-energy barriers to a layer's decomposition on metals were 51% off, mostly too high, which misses, and is no better than guessing one value for all (rev-vdW-DF2 was 50% off, and misses). The worst was four times too high, in a perfect layer that left its fragments no free site, and 3 more layers gave no value. The 10 chances that a precursor reacts at a collision were 4.2 decades off, too high in 8, which misses, and is no better than guessing one value for all (rev-vdW-DF2 was 4.0 decades off, too high in 8, and misses). About half of those references are our estimates from the dose that saturates a face, whereas the calculation is for its best site. The 12 chances that H₂ or CH₄ reacts at a collision with a metal were 1.6 decades off, too high in 12, which passes (rev-vdW-DF2 was 1.0 decades off, too high in 10, and passes). The 43 full layers' densities were 27% off, which misses. On metals the outcome was right for 42 of 43 molecules that react on heating, and 18 of 27 that leave whole, which misses. Another 5 of its slowest cases hadn't ended. No rate was checked for a precursor of Mo, Ru or Hf, on a native oxide, or for any precursor on a layer.", "The layer is one packing in a small periodic cell, on an ideal slab, and a missing molecule repeats in every cell. A real layer has a range of gaps, and boundaries and dirt, and can spread aside to make room. A co-reactant can also change it, as by hydrolysing a silane's remaining ligands. So these numbers don't say whether a real film grows. No barrier in a layer has been checked against a measurement.", "Forty cases on layers were searched again, from another seed and with twice the effort. In r²SCAN+rVV10, 76 bound states moved by 0.06 eV on average (5% of the binding), and three were lower by 0.2 to 0.9 eV. 126 reactions' tops moved by 0.15 eV (13% of their mean distance from the gas's level): 12 were lower by 0.2 to 1.3 eV, and 14 higher by 0.2 to 1.0. So the fastest rate at 250 °C moved over a hundredfold on 17 of 75 faces. Both searches share their potentials and their rules for sites, and can miss the same path.", "Outside the rates, energies are electronic ones, extrapolated to no smearing, with no zero-point, thermal or entropy terms and no spin–orbit coupling. They hold for this slab and coverage, and the slab's size wasn't varied for this case.", "These are calculated steps on ideal slabs, and no forecast of whether or where a film grows, even where the methods agree. A rule that we built on such steps called 22 of 50 published cases of selective deposition rightly (44%), where always saying “no selectivity” gets 25."], "on_the_full_layer": {"the_layer_alone": {"room_above_the_roomiest_site_Å": 3.5, "gap_eV": {"r²SCAN+rVV10": 1.34, "HSE06-D3(BJ)": 2.43}, "band_edges_from_the_vacuum_eV": {"r²SCAN+rVV10": {"highest_filled": -5.0, "lowest_empty": -3.66}, "HSE06-D3(BJ)": {"highest_filled": -5.66, "lowest_empty": -3.23}}, "dipole_e_Å": 1.05}, "binding": {"value": {"quantity": "adsorption energy of the whole precursor, which is negative where it binds", "eV": {"r²SCAN+rVV10": -0.58, "HSE06-D3(BJ)": -0.76, "optB88-vdW": -0.74, "rev-vdW-DF2": -0.49}, "agreement": "The slab's 4 methods with dispersion agree on the sign, and span 0.27 eV, or 47% of r²SCAN+rVV10's value."}, "held_by": "no bond or hydrogen bond, going by distances", "shortest_distances_Å": {"its Cl to the face's Ti": 3.61}, "height_of_its_Ti_above_the_undisturbed_layer's_highest_heavy_atom_Å": -0.3, "bader_charge_of_the_bound_molecule_e": 0.0}, "reactions": [{"sort": "exchange of its Cl with the face's O–H", "equation": "O–H* + TiCl₄ → O–TiCl₃* + HCl"}, {"sort": "an attack across the Si–O bond that anchors the inhibitor", "equation": "O–[C₄H₁₂NSi]* + TiCl₄ → O–TiCl₃* + [C₄H₁₂NSi]Cl*", "outcome": "DFT converged a saddle, which in the learned potential leads from the whole precursor to the products. On the way in between the inhibitors, the potential found no hump that lay above both its own top of the reaction and a level 1.1 eV under the gas.", "values": [{"quantity": "energy of the saddle, from the layer and the gas apart", "eV": {"r²SCAN+rVV10": 0.32, "HSE06-D3(BJ)": 0.19, "optB88-vdW": 0.28, "rev-vdW-DF2": 0.54}, "agreement": "The slab's 4 methods with dispersion agree on the sign, and span 0.35 eV, or 109% of r²SCAN+rVV10's value."}, {"quantity": "barrier, from the bound precursor to the saddle", "eV": {"r²SCAN+rVV10": 0.9, "HSE06-D3(BJ)": 0.96, "optB88-vdW": 1.02, "rev-vdW-DF2": 1.03}, "agreement": "The slab's 4 methods with dispersion span 0.13 eV, or 14% of r²SCAN+rVV10's value."}, {"quantity": "reaction energy with all the products on the surface, from the layer and the gas apart", "eV": {"r²SCAN+rVV10": -0.43, "HSE06-D3(BJ)": -0.64, "optB88-vdW": -0.55, "rev-vdW-DF2": -0.22}, "agreement": "The slab's 4 methods with dispersion agree on the sign, and span 0.42 eV, or 98% of r²SCAN+rVV10's value."}], "states": [{"state": "the reaction's top", "energy_eV": 0.32, "lengths_Å": {"Si133–Cl170": 2.34, "Ti169–O113": 1.88, "Si133–O113": 2.03, "Ti169–Cl170": 2.58}, "height_of_its_Ti_above_the_undisturbed_layer's_highest_heavy_atom_Å": -3.0, "bonded_neighbours_Å": {"O113": "Ti169 1.88, Ti100 1.95, Si133 2.03", "Si133": "N143 1.80, C134 1.86, C138 1.88, O113 2.03, Cl170 2.34", "Ti169": "O113 1.88, O102 2.19, Cl171 2.22, Cl173 2.24, Cl172 2.35, Cl170 2.58", "Cl170": "Si133 2.34, Ti169 2.58, Ti28 2.97"}, "bader_charges_e": {"O113": -1.26, "Si133": 2.98, "Ti169": 2.16, "Cl170": -0.7}, "gap_eV": {"r²SCAN+rVV10": 0.63, "HSE06-D3(BJ)": 1.72}, "dipole_e_Å": 0.61}, {"state": "the products on the surface", "energy_eV": -0.43, "lengths_Å": {"Si133–Cl170": 2.07, "Ti169–O113": 1.77, "Si133–O113": 3.32, "Ti169–Cl170": 3.7}, "height_of_its_Ti_above_the_undisturbed_layer's_highest_heavy_atom_Å": -3.0, "bonded_neighbours_Å": {"O113": "Ti169 1.77, Ti100 1.88", "Si133": "N143 1.79, C134 1.85, C138 1.86, Cl170 2.07", "Ti169": "O113 1.77, O102 2.45, Cl171 2.22, Cl173 2.23, Cl172 2.24", "Cl170": "Si133 2.07"}, "bader_charges_e": {"O113": -1.09, "Si133": 3.0, "Ti169": 2.13, "Cl170": -0.79}, "gap_eV": {"r²SCAN+rVV10": 0.73, "HSE06-D3(BJ)": 1.79}, "dipole_e_Å": 0.64}]}], "not_searched": ["The clean face's reaction TiCl₄ → TiCl₃* + Cl* wasn't searched here."], "rates": {"celsius": [150, 250, 350], "gas_pressure_Pa": 10, "log10_collisions_with_a_site_per_second": [4.3, 4.2, 4.2], "the_whole_molecule": {"vibrations": "estimated", "entropy_of_adsorption_J_per_mol_K_at_250_C_and_1_bar": -157, "desorption": {"log10_prefactor_per_second_at_250_C": 16.2, "arrhenius_activation_energy_eV_at_250_C": {"r²SCAN+rVV10": 0.47, "rev-vdW-DF2": 0.38, "optB88-vdW": 0.63, "HSE06-D3(BJ)": 0.65}, "log10_rate_constant_per_second": {"r²SCAN+rVV10": [10.6, 11.7, 12.4], "rev-vdW-DF2": [11.6, 12.5, 13.1], "optB88-vdW": [8.6, 10.1, 11.1], "HSE06-D3(BJ)": [8.4, 9.9, 10.9], "spread": [3.2, 2.6, 2.2]}}, "log10_share_of_sites_taken_if_it_did_not_react": {"r²SCAN+rVV10": [-6.3, -7.4, -8.2], "rev-vdW-DF2": [-7.4, -8.3, -8.9], "optB88-vdW": [-4.4, -5.9, -6.9], "HSE06-D3(BJ)": [-4.1, -5.7, -6.7], "spread": [3.3, 2.6, 2.2]}}, "reactions": [{"equation": "O–H* + TiCl₄ → O–TiCl₃* + HCl"}, {"equation": "O–[C₄H₁₂NSi]* + TiCl₄ → O–TiCl₃* + [C₄H₁₂NSi]Cl*, where the inhibitor's group is in square brackets", "note": "By r²SCAN+rVV10 at 150 °C its product mostly falls back, so its rate rests on the assumed further step, and would be higher if that is quicker.", "vibrations": "estimated", "over_its_transition_state_from_the_bound_molecule": {"log10_prefactor_per_second_at_250_C": 11.7, "log10_rate_constant_per_second": {"r²SCAN+rVV10": [1.8, 3.7, 4.9], "rev-vdW-DF2": [0.3, 2.4, 3.9], "optB88-vdW": [0.4, 2.5, 4.0], "HSE06-D3(BJ)": [1.1, 3.1, 4.5], "spread": [1.5, 1.3, 1.0]}}, "log10_rate_per_site_per_second_if_it_were_the_only_reaction": {"r²SCAN+rVV10": [-8.1, -9.2, -9.9], "rev-vdW-DF2": [-10.7, -11.2, -11.6], "optB88-vdW": [-6.7, -8.1, -8.9], "HSE06-D3(BJ)": [-5.6, -7.2, -8.2], "spread": [5.1, 4.0, 3.4]}}]}}, "on_the_layer_with_one_molecule_missing": {"the_layer_alone": {"room_above_the_roomiest_site_Å": 5.4, "gap_eV": {"r²SCAN+rVV10": 1.35, "HSE06-D3(BJ)": 2.41}, "band_edges_from_the_vacuum_eV": {"r²SCAN+rVV10": {"highest_filled": -5.18, "lowest_empty": -3.83}, "HSE06-D3(BJ)": {"highest_filled": -5.81, "lowest_empty": -3.39}}, "dipole_e_Å": 0.92}, "binding": {"value": {"quantity": "adsorption energy of the whole precursor, which is negative where it binds", "eV": {"r²SCAN+rVV10": -1.05, "HSE06-D3(BJ)": -1.25, "optB88-vdW": -1.08, "rev-vdW-DF2": -0.84}, "agreement": "The slab's 4 methods with dispersion agree on the sign, and span 0.41 eV, or 39% of r²SCAN+rVV10's value."}, "held_by": "bonding of its Ti to the face's O, bonding of its Cl to the face's Ti and hydrogen bonding of its Cl to the face's H", "shortest_distances_Å": {"its Cl to the face's H": 2.34, "its Cl to the face's Ti": 2.48, "its Ti to the face's O": 1.86}, "height_of_its_Ti_above_the_undisturbed_layer's_highest_heavy_atom_Å": -0.9, "bader_charge_of_the_bound_molecule_e": -0.12}, "reactions": [{"sort": "exchange of its Cl with the face's O–H", "equation": "O–H* + TiCl₄ → O–TiCl₃* + HCl", "outcome": "DFT converged a saddle, which in the learned potential leads from the whole precursor to the products. On the way in between the inhibitors, the potential found no hump that lay above both its own top of the reaction and a level 1.1 eV under the gas.", "values": [{"quantity": "energy of the saddle, from the layer and the gas apart", "eV": {"r²SCAN+rVV10": -0.47, "HSE06-D3(BJ)": -0.75, "optB88-vdW": -0.58, "rev-vdW-DF2": -0.36}, "agreement": "The slab's 4 methods with dispersion agree on the sign, and span 0.39 eV, or 83% of r²SCAN+rVV10's value."}, {"quantity": "barrier, from the bound precursor to the saddle", "eV": {"r²SCAN+rVV10": 0.59, "HSE06-D3(BJ)": 0.5, "optB88-vdW": 0.5, "rev-vdW-DF2": 0.48}, "agreement": "The slab's 4 methods with dispersion span 0.11 eV, or 19% of r²SCAN+rVV10's value."}, {"quantity": "that top less the same reaction's on the clean face, each from its own reactants apart, in its own cell and at its own best site, which needn't be the same one", "eV": {"r²SCAN+rVV10": 0.61, "HSE06-D3(BJ)": 0.55, "optB88-vdW": 0.41, "rev-vdW-DF2": 0.45}, "agreement": "The slab's 4 methods with dispersion agree on the sign, and span 0.20 eV, or 33% of r²SCAN+rVV10's value."}, {"quantity": "reaction energy with all the products on the surface, from the layer and the gas apart", "eV": {"r²SCAN+rVV10": -1.0, "HSE06-D3(BJ)": -1.28, "optB88-vdW": -1.1, "rev-vdW-DF2": -0.86}, "agreement": "The slab's 4 methods with dispersion agree on the sign, and span 0.42 eV, or 42% of r²SCAN+rVV10's value."}, {"quantity": "reaction energy with its last product in the gas, from the layer and the gas apart", "eV": {"r²SCAN+rVV10": -0.49, "HSE06-D3(BJ)": -0.77, "optB88-vdW": -0.59, "rev-vdW-DF2": -0.43}, "agreement": "The slab's 4 methods with dispersion agree on the sign, and span 0.34 eV, or 69% of r²SCAN+rVV10's value."}], "states": [{"state": "the reaction's top", "energy_eV": -0.47, "lengths_Å": {"H113–Cl153": 1.98, "Ti152–O111": 2.91, "O102–H113": 1.0, "Ti152–Cl153": 2.41}, "height_of_its_Ti_above_the_undisturbed_layer's_highest_heavy_atom_Å": -0.8, "other_changes_among_the_surface's_own_bonds": "Ti28–O111 parted", "bonded_neighbours_Å": {"O102": "H113 1.00, Ti28 1.94, Ti49 1.94", "O111": "H112 0.97, Ti49 1.79", "H113": "O102 1.00", "Ti152": "O86 1.92, Cl156 2.21, Cl154 2.25, Cl155 2.26, Cl153 2.41", "Cl153": "Ti152 2.41"}, "bader_charges_e": {"O102": -1.26, "O111": -1.17, "H113": 0.63, "Ti152": 2.13, "Cl153": -0.64}, "gap_eV": {"r²SCAN+rVV10": 1.01, "HSE06-D3(BJ)": 2.07}, "dipole_e_Å": 0.46}, {"state": "the products on the surface", "energy_eV": -1.0, "lengths_Å": {"H113–Cl153": 1.35, "Ti152–O111": 1.98, "O102–H113": 3.3, "Ti152–Cl153": 3.96}, "height_of_its_Ti_above_the_undisturbed_layer's_highest_heavy_atom_Å": -0.8, "other_changes_among_the_surface's_own_bonds": "Ti28–O111 parted", "bonded_neighbours_Å": {"O102": "Ti49 1.77, Ti28 1.85", "O111": "H112 0.96, Ti152 1.98, Ti49 2.01", "H113": "Cl153 1.35", "Ti152": "O86 1.92, O111 1.98, Cl155 2.19, Cl156 2.22, Cl154 2.26", "Cl153": "H113 1.35"}, "bader_charges_e": {"O102": -1.12, "O111": -1.22, "H113": 0.43, "Ti152": 2.17, "Cl153": -0.48}, "gap_eV": {"r²SCAN+rVV10": 1.17, "HSE06-D3(BJ)": 2.23}, "dipole_e_Å": 0.49}, {"state": "the surface without what leaves", "energy_eV": -0.49, "lengths_Å": {"Ti152–O111": 1.98}, "height_of_its_Ti_above_the_undisturbed_layer's_highest_heavy_atom_Å": -0.8, "other_changes_among_the_surface's_own_bonds": "Ti28–O111 parted", "bonded_neighbours_Å": {"O102": "Ti49 1.76, Ti28 1.87", "O111": "H112 0.96, Ti152 1.98, Ti49 2.02", "Ti152": "O86 1.92, O111 1.98, Cl155 2.19, Cl156 2.23, Cl154 2.25"}, "bader_charges_e": {"O102": -1.13, "O111": -1.22, "Ti152": 2.17}, "gap_eV": {"r²SCAN+rVV10": 1.24, "HSE06-D3(BJ)": 2.3}, "dipole_e_Å": 0.57}], "positions_Å": {"the reaction's top": "Ti28 9.28 -1.40 15.45; Ti49 9.25 2.09 16.21; O86 7.84 3.29 16.68; O102 8.63 0.25 16.23; O111 9.84 2.09 17.90; H112 9.72 2.08 18.86; H113 7.87 0.26 16.88; Ti152 7.28 3.33 18.52; Cl153 6.59 1.05 18.17; Cl154 8.26 2.73 20.45; Cl155 8.08 5.44 18.59; Cl156 5.18 3.85 18.99"}}, {"sort": "an attack across the Si–O bond that anchors the inhibitor", "equation": "O–[C₄H₁₂NSi]* + TiCl₄ → O–TiCl₃* + [C₄H₁₂NSi]Cl*", "outcome": "DFT converged a saddle, which in the learned potential leads from the whole precursor to the products. On the way in between the inhibitors, the potential found no hump that lay above both its own top of the reaction and a level 1.1 eV under the gas.", "values": [{"quantity": "energy of the saddle, from the layer and the gas apart", "eV": {"r²SCAN+rVV10": -0.01, "HSE06-D3(BJ)": -0.23, "optB88-vdW": -0.09, "rev-vdW-DF2": 0.15}, "agreement": "The slab's 4 methods with dispersion disagree on the sign, and span 0.38 eV."}, {"quantity": "barrier, from the bound precursor to the saddle", "eV": {"r²SCAN+rVV10": 1.05, "HSE06-D3(BJ)": 1.02, "optB88-vdW": 0.99, "rev-vdW-DF2": 0.99}, "agreement": "The slab's 4 methods with dispersion span 0.06 eV, or 6% of r²SCAN+rVV10's value."}, {"quantity": "reaction energy with all the products on the surface, from the layer and the gas apart", "eV": {"r²SCAN+rVV10": -0.83, "HSE06-D3(BJ)": -1.1, "optB88-vdW": -0.92, "rev-vdW-DF2": -0.65}, "agreement": "The slab's 4 methods with dispersion agree on the sign, and span 0.45 eV, or 54% of r²SCAN+rVV10's value."}], "states": [{"state": "the reaction's top", "energy_eV": -0.01, "lengths_Å": {"Si134–Cl153": 2.33, "Ti152–O114": 1.89, "Si134–O114": 2.0, "Ti152–Cl153": 2.52}, "height_of_its_Ti_above_the_undisturbed_layer's_highest_heavy_atom_Å": -1.5, "bonded_neighbours_Å": {"O114": "Ti152 1.89, Ti100 1.95, Si134 2.00", "Si134": "N144 1.81, C135 1.86, C139 1.89, O114 2.00, Cl153 2.33", "Ti152": "O114 1.89, Cl156 2.20, Cl154 2.22, Cl155 2.24, Cl153 2.52", "Cl153": "Si134 2.33, Ti152 2.52"}, "bader_charges_e": {"O114": -1.28, "Si134": 2.98, "Ti152": 2.12, "Cl153": -0.7}, "gap_eV": {"r²SCAN+rVV10": 2.44, "HSE06-D3(BJ)": 3.55}, "dipole_e_Å": 0.71}, {"state": "the products on the surface", "energy_eV": -0.83, "lengths_Å": {"Si134–Cl153": 2.07, "Ti152–O114": 1.74, "Si134–O114": 3.25, "Ti152–Cl153": 3.49}, "height_of_its_Ti_above_the_undisturbed_layer's_highest_heavy_atom_Å": -1.5, "bonded_neighbours_Å": {"O114": "Ti152 1.74, Ti100 1.90", "Si134": "N144 1.79, C135 1.85, C139 1.86, Cl153 2.07", "Ti152": "O114 1.74, Cl155 2.21, Cl156 2.21, Cl154 2.21", "Cl153": "Si134 2.07"}, "bader_charges_e": {"O114": -1.09, "Si134": 3.0, "Ti152": 2.11, "Cl153": -0.79}, "gap_eV": {"r²SCAN+rVV10": 2.44, "HSE06-D3(BJ)": 3.53}, "dipole_e_Å": 0.72}]}], "not_searched": ["The clean face's reaction TiCl₄ → TiCl₃* + Cl* wasn't searched here."], "rates": {"celsius": [150, 250, 350], "gas_pressure_Pa": 10, "log10_collisions_with_a_site_per_second": [4.3, 4.2, 4.2], "the_whole_molecule": {"vibrations": "estimated", "entropy_of_adsorption_J_per_mol_K_at_250_C_and_1_bar": -173, "desorption": {"log10_prefactor_per_second_at_250_C": 17.1, "arrhenius_activation_energy_eV_at_250_C": {"r²SCAN+rVV10": 1.04, "rev-vdW-DF2": 0.82, "optB88-vdW": 1.07, "HSE06-D3(BJ)": 1.23}, "log10_rate_constant_per_second": {"r²SCAN+rVV10": [4.7, 7.0, 8.6], "rev-vdW-DF2": [7.2, 9.1, 10.4], "optB88-vdW": [4.3, 6.8, 8.4], "HSE06-D3(BJ)": [2.3, 5.2, 7.1], "spread": [4.9, 3.9, 3.3]}}, "log10_share_of_sites_taken_if_it_did_not_react": {"r²SCAN+rVV10": [-0.5, -2.8, -4.5], "rev-vdW-DF2": [-3.0, -4.9, -6.2], "optB88-vdW": [-0.3, -2.6, -4.2], "HSE06-D3(BJ)": [0.0, -1.0, -2.9], "spread": [3.0, 3.9, 3.3]}}, "reactions": [{"equation": "O–H* + TiCl₄ → O–TiCl₃* + HCl", "vibrations": "calculated and from the clean face and estimated", "over_its_transition_state_from_the_bound_molecule": {"log10_prefactor_per_second_at_250_C": 13.1, "arrhenius_activation_energy_eV_at_250_C": {"r²SCAN+rVV10": 0.63, "rev-vdW-DF2": 0.53, "optB88-vdW": 0.54, "HSE06-D3(BJ)": 0.54}, "log10_rate_constant_per_second": {"r²SCAN+rVV10": [5.6, 7.0, 8.0], "rev-vdW-DF2": [6.8, 8.0, 8.8], "optB88-vdW": [6.6, 7.9, 8.7], "HSE06-D3(BJ)": [6.6, 7.8, 8.7], "spread": [1.2, 1.0, 0.8]}}, "log10_reverse_rate_constant_per_second": {"r²SCAN+rVV10": [6.4, 7.6, 8.4], "rev-vdW-DF2": [6.6, 7.8, 8.6], "optB88-vdW": [6.5, 7.7, 8.5], "HSE06-D3(BJ)": [6.3, 7.6, 8.4], "spread": [0.3, 0.2, 0.2]}, "desorption_of_its_by_product": {"log10_prefactor_per_second_at_250_C": 15.2, "arrhenius_activation_energy_eV_at_250_C": {"r²SCAN+rVV10": 0.43, "rev-vdW-DF2": 0.35, "optB88-vdW": 0.43, "HSE06-D3(BJ)": 0.43}, "log10_rate_constant_per_second": {"r²SCAN+rVV10": [10.1, 11.1, 11.8], "rev-vdW-DF2": [11.0, 11.9, 12.4], "optB88-vdW": [10.0, 11.0, 11.7], "HSE06-D3(BJ)": [10.0, 11.0, 11.7], "spread": [1.0, 0.9, 0.7]}}, "log10_chance_that_a_colliding_molecule_reacts_before_it_leaves": {"r²SCAN+rVV10": [-0.1, -0.3, -0.7], "rev-vdW-DF2": [-0.5, -1.1, -1.6], "optB88-vdW": [0.0, 0.0, -0.2], "HSE06-D3(BJ)": [0.0, 0.0, 0.0], "spread": [0.5, 1.1, 1.6]}, "log10_rate_per_site_per_second_if_it_were_the_only_reaction": {"r²SCAN+rVV10": [4.2, 3.9, 3.4], "rev-vdW-DF2": [3.7, 3.1, 2.6], "optB88-vdW": [4.3, 4.2, 4.0], "HSE06-D3(BJ)": [4.3, 4.2, 4.2], "spread": [0.6, 1.1, 1.6]}}, {"equation": "O–[C₄H₁₂NSi]* + TiCl₄ → O–TiCl₃* + [C₄H₁₂NSi]Cl*, where the inhibitor's group is in square brackets", "note": "By r²SCAN+rVV10 at 150 °C its product mostly falls back, so its rate rests on the assumed further step, and would be higher if that is quicker.", "vibrations": "estimated", "over_its_transition_state_from_the_bound_molecule": {"log10_prefactor_per_second_at_250_C": 13.1, "log10_rate_constant_per_second": {"r²SCAN+rVV10": [0.1, 2.6, 4.3], "rev-vdW-DF2": [0.8, 3.1, 4.7], "optB88-vdW": [0.8, 3.1, 4.7], "HSE06-D3(BJ)": [0.4, 2.8, 4.5], "spread": [0.7, 0.5, 0.4]}}, "log10_rate_per_site_per_second_if_it_were_the_only_reaction": {"r²SCAN+rVV10": [-3.2, -5.0, -6.3], "rev-vdW-DF2": [-5.2, -6.7, -7.7], "optB88-vdW": [-2.2, -4.1, -5.5], "HSE06-D3(BJ)": [-1.7, -2.4, -4.0], "spread": [3.5, 4.3, 3.7]}}]}}, "notes_on_the_results": {"doubts": ["This is one patch of 1.5 nm² of one glass, whose sites differ from each other and from other patches'. It has a hollow about 5 Å deep. In r²SCAN+rVV10 its three water molecules gain 1.35, 1.05 and 0.44 eV in turn, so the last is too weakly bound to stay even in moist air, and the second would probably desorb in a hot, dry reactor."]}, "run_times": ["annealing of the layer with the learned potential PET-MAD and D3(BJ), 2 runs (151 to 168 atoms): 667 to 704 s each on 16 vCPUs (AMD EPYC).", "search for the precursor's poses on the layer with the learned potential PET-MAD and D3(BJ), 2 runs (156 to 173 atoms): 867 to 906 s each on 16 vCPUs (Intel Xeon).", "search for the precursor's reaction in the layer with the learned potential PET-MAD and D3(BJ), 4 runs (156 to 173 atoms): 2,332 to 3,892 s each on 16 vCPUs (Intel Xeon).", "r²SCAN+rVV10 relaxation of a molecule in the DFT code, with the learned potential PET-MAD choosing the steps, 2 runs (2 to 5 atoms): 15 to 18 s each on 8 vCPUs (AMD EPYC).", "r²SCAN+rVV10 single point of a molecule in the DFT code, with a search for lower electronic states, 2 runs (2 to 5 atoms): 16 to 29 s each on 8 vCPUs (AMD EPYC).", "r²SCAN+rVV10 relaxation, with the learned potential PET-MAD choosing the steps, 15 runs (151 to 173 atoms): 42 to 217 s each on 16 vCPUs (AMD EPYC, Intel Xeon).", "anneals by molecular dynamics, and relaxations with a learned potential, and not DFT, 8 runs (156 to 173 atoms): 73 to 140 s each on one shared H100.", "r²SCAN+rVV10 single point, with a search for lower electronic states, 14 runs (151 to 173 atoms): 128 to 517 s each on 16 vCPUs (AMD EPYC, Intel Xeon).", "r²SCAN+rVV10 held relaxation, with the learned potential PET-MAD choosing the steps (173 atoms): 133 s on 16 vCPUs (Intel Xeon).", "r²SCAN+rVV10 search for a saddle in the DFT code, with the learned potential PET-MAD choosing the steps, 4 runs (156 to 173 atoms): 103 to 187 s each on 16 vCPUs (AMD EPYC).", "rev-vdW-DF2 single point, with a search for lower electronic states, 3 runs (151 to 168 atoms): 123 to 259 s each on 16 vCPUs (AMD EPYC, Intel Xeon).", "optB88-vdW single point, with a search for lower electronic states, 3 runs (151 to 168 atoms): 68 to 105 s each on 16 vCPUs (AMD EPYC, Intel Xeon).", "HSE06-D3(BJ) single point, with a search for lower electronic states (168 atoms): 24 s on one H100.", "rev-vdW-DF2 single point of a molecule in the DFT code, with a search for lower electronic states, 2 runs (2 to 5 atoms): 15 to 19 s each on 8 vCPUs (AMD EPYC).", "optB88-vdW single point of a molecule in the DFT code, with a search for lower electronic states, 2 runs (2 to 5 atoms): 11 to 17 s each on 8 vCPUs (AMD EPYC).", "HSE06-D3(BJ) single point of a molecule in the DFT code, with a search for lower electronic states, 2 runs (2 to 5 atoms): 14 to 22 s each on 8 vCPUs (AMD EPYC).", "rev-vdW-DF2 single points on 5 structures in the DFT code, with a search for lower electronic states (173 atoms): 463 s on 16 vCPUs (AMD EPYC).", "optB88-vdW single points on 5 structures in the DFT code, with a search for lower electronic states (173 atoms): 1,061 s on 16 vCPUs (Intel Xeon).", "HSE06-D3(BJ) single points on 5 structures in the DFT code, with a search for lower electronic states (173 atoms): 3,710 s on 16 vCPUs (AMD EPYC).", "HSE06-D3(BJ) single point, with a search for lower electronic states (151 atoms): 25 s on one H200.", "HSE06-D3(BJ) single point, with a search for lower electronic states (151 atoms): 622 s on 16 vCPUs (AMD EPYC).", "rev-vdW-DF2 single points on 6 structures in the DFT code, with a search for lower electronic states (156 atoms): 1,684 s on 16 vCPUs (Intel Xeon).", "optB88-vdW single points on 6 structures in the DFT code, with a search for lower electronic states (156 atoms): 352 s on 16 vCPUs (AMD EPYC).", "HSE06-D3(BJ) single points on 6 structures in the DFT code, with a search for lower electronic states (156 atoms): 9,746 s on 16 vCPUs (Intel Xeon).", "r²SCAN+rVV10 force constants by finite differences in the DFT code, 2 runs (151 to 156 atoms): 453 to 726 s each on 16 vCPUs (AMD EPYC).", "r²SCAN+rVV10 force constants by finite differences in the DFT code (5 atoms): 97 s on 8 vCPUs (AMD EPYC)."]}